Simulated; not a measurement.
{"formula": "Co2MnGe", "space_group": "Fm-3m", "property": "relaxed structure and ground state", "method": {"name": "rVV10", "program": "VASP 6.6.1", "in_general": "The crystal is relaxed with density functional theory in VASP, a plane-wave PAW code, using rVV10, a nonlocal van der Waals functional, with spin. DFT starts from a learned potential's guess (PET-MAD or PET-OMat) where that lies near the starting structure, and from the starting structure too where the guess goes far. A few collinear magnetic orders are tried wherever a moment survives, and the relaxation keeps the starting symmetry unless such an order lowers it. All this is at 0 K, for perfectly ordered crystals, without zero-point energy, spin–orbit coupling or a Hubbard U. VASP gives the energies, forces and stresses, and our own optimiser moves the atoms and the cell, with the stress corrected for the finite cutoff.", "caveats": ["This functional's exchange is a GGA's, which makes a magnetic insulator's gap far too narrow, or closes it. In our test rev-vdW-DF2 gave NiCl₂ 1.0 eV, where HSE06 gave 4.2."]}, "notes": ["This functional's exchange is a GGA's, which makes a magnetic insulator's gap far too narrow, or closes it. In our test rev-vdW-DF2 gave NiCl₂ 1.0 eV, where HSE06 gave 4.2."], "values": {"volume_Å3_per_atom": 11.95, "density_g_per_cm3": 8.53, "formation_energy_eV_per_atom": -0.186, "band_gap_eV": 0.0, "magnetic_order": "ferromagnetic", "net_spin_moment_μB_per_formula_unit": 5.0, "largest_atomic_spin_moment_μB": 2.92}, "structure": {"cell": {"a": 5.76}, "sites": [["Co", "8c", 0.25, 0.25, 0.25], ["Mn", "4a", 0, 0, 0], ["Ge", "4b", 0.5, 0.5, 0.5]], "relaxed_in": "rVV10", "starting_structure": "a calculated one from the Materials Project", "before_relaxation": {"space_group": "Fm-3m", "cell": {"a": 5.686}, "sites": [["Co", "8c", 0.25, 0.25, 0.25], ["Mn", "4a", 0, 0, 0], ["Ge", "4b", 0.5, 0.5, 0.5]]}}, "notes_on_the_results": {"notes": ["Relaxed Co₂MnGe: space group Fm-3m, 4 atoms in the primitive cell, 11.95 Å³ per atom, 8.53 g/cm³", "Neighbours: Co has 4 Mn at 2.49 Å, 4 Ge at 2.49 Å and 6 Co at 2.88 Å. Mn has 8 Co at 2.49 Å and 6 Ge at 2.88 Å. Ge has 8 Co at 2.49 Å and 6 Mn at 2.88 Å.", "Formation energy: −0.186 eV per atom, from ferromagnetic hcp Co (space group P6_3/mmc), antiferromagnetic γ-Mn (space group I4/mmm, not its usual form) and Ge (space group Fd-3m).", "Magnetism: ferromagnetic, with a net moment of 5.00 μB per formula unit (μ₀M = 1.219 T). The moments within atomic spheres, whose radii are about 0.4 of each atom's shortest bond and so grow with it, are Co 1.06, Mn 2.92 μB.", "This is the lowest state found from nine collinear starts. On the structure relaxed from parallel spins, rougher runs with fewer k-points give the states these energies in meV per Co or Mn atom, by the share of pairs that are opposed: parallel, 0; 1/4 of Co–Mn at 2.49 Å and 1/3 of Co–Co at 2.88 Å, +110; 1/4 of Co–Mn at 2.49 Å and half of Co–Co at 2.88 Å (0.8 μB on Co), +136. With each relaxed and with the full k-points, the best other state of this shape lies 136 meV per Co or Mn atom higher. One opposed order ends in a cell of another shape, which differs from this one by a strain of up to 15%, and lies 97 meV per Co or Mn atom above this state. That isn't a coupling of the spins, and isn't counted as one. An order that turns over less often, as with two layers up and two down, or unevenly, as with one spin in four, lies closer to parallel spins, at +110 meV per Co or Mn atom in the rougher runs, but isn't counted as the best other state. The list leaves out further states, from +139 up.", "Band gap (rVV10): none, so it is a metal. The density of states at the Fermi level, averaged over about 0.1 eV, is 0.33 per eV per atom. Its spin polarisation is 100%, in favour of the majority spin. It is a half-metal: the minority spin has a gap of 0.66 eV, with the Fermi level 0.14 eV above the gap's lower edge."]}, "run_times": {"this_calculation": ["VASP, rVV10 single point, 11 runs: from 19 s (4 atoms, 5×5×5 k-mesh, spin-polarised, light settings) to 11 min (4 atoms, 8×8×8 k-mesh, spin-polarised, light settings) on 16 vCPUs, summing to 31 min.", "VASP, rVV10 single point (16 atoms, 128 k-points, spin-polarised, light settings): 5.4 min on 32 vCPUs (AMD EPYC).", "The learned potential PET-OMat, finite-difference Hessian to precondition DFT's relaxation, 9 runs: from 10 s (4 atoms) to 13 s (8 atoms) on 4 vCPUs (AMD EPYC), summing to 1.7 min.", "VASP, rVV10 relaxation, 9 runs (spin-polarised): from 79 s (4 atoms, 432 k-points, 3 steps) to 45 min (8 atoms, 192 k-points, 10 steps) on 16 vCPUs, summing to 2.4 h.", "VASP, rVV10 single point with band energies (4 atoms, 13×13×13 k-mesh, bands at 107 k-points, spin-polarised): 2.0 min on 16 vCPUs (AMD EPYC).", "Together these used 49 vCPU-hours."]}}